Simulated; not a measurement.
{"formula": "Gd3Ga2", "space_group": "I4/mcm", "property": "Mössbauer parameters", "of": {"nucleus": "155Gd"}, "method": {"name": "r²SCAN", "program": "dft", "known_error": "In our tests its isomer shifts missed 17 measured ones by 0.02 mm/s on average, of a range of 0.7."}, "notes": ["The parameters are for atoms at rest. Velocities are for the γ ray of 86.5 keV. The coupling is eQVzz, for the ground level's tabulated quadrupole moment Q of +1270 mb (Stone, IAEA, INDC(NDS)-0833, 2021). A site's number counts its element's sites in the structure's order.", "The isomer shift is against a source in SmPd₃, from the density at the nucleus by a straight line that is fitted to the measured shifts of 17 sites. Thirteen of those sites are in closely related silicides, and none is in an oxide. In our tests on three metals, Vzz was 0.4 to 1.6 times the measured one.", "Spin–orbit coupling is left out, which can move the gradients at and beside Gd. In our tests it moved some heavy elements' by next to nothing, and Bi's in Bi₂Se₃ by over half.", "The gradients are those of the magnetic state, whose order, uneven filling of the orbitals or slight distortion can give a site a gradient or an asymmetry that the structure's symmetry forbids.", "Where the asymmetry is near 1, the signs and Vzz's axis say little.", "The remaining notes are on the crystal's structure and ground state.", "A real form can lie above another if it is made at high pressure or temperature. DFT can also misrank two forms, as r²SCAN puts rutile above anatase, and hcp Co above bcc.", "r²SCAN can choose the wrong magnetic order in a metal."], "structure": {"cell": {"a": 11.737, "c": 15.039}, "sites": [["Gd", "8g", 0, 0.5, 0.1494], ["Gd", "8h", 0.1652, 0.6652, 0], ["Gd", "32m", 0.0686, 0.202, 0.1346], ["Ga", "4a", 0, 0, 0.25], ["Ga", "4c", 0, 0, 0], ["Ga", "8h", 0.3852, 0.8852, 0], ["Ga", "16l", 0.1784, 0.6784, 0.2021]], "relaxed_in": "r²SCAN", "starting_structure": "a calculated one from the Open Quantum Materials Database"}, "values": {"sites": {"Gd1": {"isomer_shift_mm_per_s": 0.27, "quadrupole_coupling_mm_per_s": 7.22, "Vzz_1e21_V_per_m2": 16.4, "asymmetry": 0.61, "Vzz_axis": "along c (towards a neighbouring Gd)"}, "Gd2": {"isomer_shift_mm_per_s": 0.3, "quadrupole_coupling_mm_per_s": -5.18, "Vzz_1e21_V_per_m2": -11.8, "asymmetry": 0.34, "Vzz_axis": "along c (towards a neighbouring Ga)"}, "Gd3": {"isomer_shift_mm_per_s": 0.32, "quadrupole_coupling_mm_per_s": -3.93, "Vzz_1e21_V_per_m2": -8.92, "asymmetry": 0.81, "Vzz_axis": "towards a neighbouring Ga"}}, "mean_isomer_shift_mm_per_s": 0.31}, "ground_state": {"method": "r²SCAN", "program": "dft", "energy_above_hull_meV_per_atom": 14, "magnetic_order": "antiferromagnetic"}, "notes_on_the_results": {"notes": ["No hyperfine field is given, since in our tests at Eu and Gd its contact part was 3 to 8 times the whole measured field.", "The remaining notes are on the crystal's structure and ground state.", "The crystal lies 14 meV per atom above another structure of this formula, one built by analogy with a form of Ce₃Ga₂, in space group P4_2/mnm."]}, "run_times": {"this_property": ["r²SCAN single point with electric field gradients (80 atoms, 64 k-points, spin-polarised): 10 min on 32 vCPUs (Intel Xeon).", "r²SCAN single point with electric field gradients (80 atoms, 36 k-points, spin-polarised): 63 min on 16 vCPUs (Intel Xeon).", "Together these used 22 vCPU-hours."]}}